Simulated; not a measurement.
{"step": "CoCp(CO)* → Co(Cp)* + CO*", "abbreviations": {"Cp": "cyclopentadienyl, C5H5"}, "face": "CoSi₂(111)", "about": "Part of a network of reactions for the thermal atomic layer deposition of CoSi2 on itself. The slab was cut from the crystal at rev-vdW-DF2's lattice (a = 5.349 Å), and is 10.7 Å thick, with its lowest 50% of atoms held and Si outermost. In rev-vdW-DF2 it had the lowest surface energy of 18 endings of 9 low-index faces that aren't polar, each in its smallest cell, at chemical potentials midway between those of the film's equilibria with its two neighbouring solids. In rev-vdW-DF2's tests of this slab with Cl, CO and an adatom, a finer k-mesh than the energies' moved an energy of adsorption by up to 0.02 eV (1.6%), a wider cell (where the site was the same) by 0.01 eV (1.2%), and more held layers by 0.09 eV (7.5%), where the percentages are of those energies' mean size.", "method": "Plane-wave PAW DFT in our DFT code. rev-vdW-DF2 made the structures and vibrations, from starts that learned potentials proposed, and r²SCAN+rVV10, optB88-vdW and RPBE are single points on those structures. optB88-vdW is close kin to rev-vdW-DF2, so their agreement shows little, and RPBE has no dispersion, so it binds large fragments too weakly. A star marks what is adsorbed. Each fragment is alone in its cell on a clean face, where a film that grows is crowded and rough. Energies are electronic, with no zero-point energy unless they say so. The slab is Co36Si72, with its lowest 54 atoms held, in a cell of 1.12 nm² by 27.5 Å, with a dipole correction. Its k-mesh is 2×2 shifted for structures and 3×3 shifted for energies, which are extrapolated from a Gaussian smearing of 0.2 eV. Each energy had a search for lower electronic states. rev-vdW-DF2's also tested for a magnet, and the other methods have spin only where it found one. Wavenumbers are with the slab held still, so by the reduced mass the stretch of a bond to one of its atoms is too low, by up to about half where that atom is much the lighter. Reactants and products are each at their lowest found, and apart, from runs that aren't among those timed here. Atoms count as bonded within 1.22 times the sum of their covalent radii plus 0.1 Å, and hollows of different stacking aren't told apart.", "search": "The learned potential PET-MAD began 18 scans and 40 guesses with the bonds half made, and refined the lowest, which it also tried at 24 other places. Another learned potential climbed from 32 copies of the lowest tops. DFT tried 3 of the lowest paths, and a lower one may exist. Moves between sites and conformers are taken to be faster than the step. One calculator jumped between all these structures, which is the likely cause of any warning on its trajectory's energy.", "known_errors": ["Against 15 barriers of small molecules on Ru, Rh, Ir and NiAl, derived from measurements (three are those of functionals that match molecular beams, one of them RPBE), the mean absolute error was 0.41 eV (46% of the mean size) in rev-vdW-DF2, 0.50 (55%) in r²SCAN+rVV10, 0.35 (39%) in optB88-vdW and 0.16 (18%) in RPBE. On average rev-vdW-DF2 put the 7 from the gas 0.56 eV (77%) too low, the 5 splittings on the surface 0.29 eV (31%) too low and the 3 recombinations 0.28 eV (22%) too high. In rev-vdW-DF2, 29 differences between them of over 0.2 eV (0.87 on average) were 58% off, and 86% had the right sign. So rev-vdW-DF2 missed our pass mark (0.2 eV and 25%, with differences under 50% off and 85% right in sign). RPBE met it. Trends between faces are barely tested. No measured case had a halogen, a precursor or a large ligand, or was on Mo or a silicide.", "In all 26 whole reactions that were checked against tabulated enthalpies (of metal halides, carbonyls and RuO₄), all four methods put the way from the gaseous precursor to the film too far uphill, by a mean 1.6 to 1.9 eV a molecule (47% to 57% of the mean size). Their spread doesn't show this error, and how it's shared among the steps is unknown.", "A random 162 steps were searched again on PET-MAD alone, about three times as hard and from another seed. In rev-vdW-DF2 its top was over 0.1 eV lower (about 14% of a typical barrier) in 24, and that much higher in 11. Only 10 of the lower ones were converged saddles that lead to the products, and those were at most 0.5 eV lower.", "As a test of the program alone, VASP made r²SCAN+rVV10 single points on the same structures for 1099 steps of smaller fragments without spin. Its barriers differed from our DFT code's by a mean 0.004 eV (0.6% of their mean size), and by at most 0.03."], "outcome": "The top is a saddle that was converged on DFT's forces, with a negative curvature along its mode. DFT relaxations from its two sides gave the structures before and after it. Those could stop at 0.05 eV/Å, so either may be a shelf and no true minimum.", "top_above_the_reactants_eV": {"rev-vdW-DF2": 0.52, "r²SCAN+rVV10": 0.49, "optB88-vdW": 0.5, "RPBE": 0.4, "range": "0.12 eV, 25% of their mean size (0.03 eV without RPBE)"}, "reaction_energy_eV": {"rev-vdW-DF2": -0.93, "r²SCAN+rVV10": -1.2, "optB88-vdW": -0.86, "RPBE": -1.17, "range": "0.34 eV, 33% of their mean size (0.34 eV without RPBE)", "signs": "agree"}, "rates": {"about": "By transition-state theory, at kT/h over the highest in free energy of the top and the two sides, with no tunnelling, diffusion or count of equivalent paths. Where two fragments meet, a constant is per site, and is to be multiplied by both coverages. The adsorbate's atoms vibrate harmonically on a rigid slab, with imaginary modes and those under 50 cm⁻¹ raised to that, which understates the entropy of what is loosely bound.", "°C": [200, 300, 400], "forward": {"rev-vdW-DF2_zero_point_change_to_the_top_eV": -0.02, "rev-vdW-DF2_prefactor_over_the_top_at_300_°C_per_s": "2.4e+13", "log10_rate_constant_per_s": {"rev-vdW-DF2": [8.0, 9.0, 9.7], "r²SCAN+rVV10": [8.3, 9.2, 9.9], "optB88-vdW": [8.2, 9.1, 9.8], "RPBE": [9.3, 10.0, 10.6], "range": [1.3, 1.0, 0.9], "range_without_RPBE": [0.3, 0.2, 0.2]}}, "backward": {"rev-vdW-DF2_zero_point_change_to_the_top_eV": -0.06, "rev-vdW-DF2_prefactor_over_the_top_at_300_°C_per_s": "7.0e+12", "log10_rate_constant_per_s": {"rev-vdW-DF2": [-2.0, 0.7, 2.5], "r²SCAN+rVV10": [-4.5, -1.4, 0.7], "optB88-vdW": [-1.0, 1.4, 3.2], "RPBE": [-3.3, -0.4, 1.6], "range": [3.5, 2.8, 2.5], "range_without_RPBE": [3.5, 2.8, 2.5]}}}, "in_rev-vdW-DF2": {"apart": {"CoCp(CO)*": "Co to 3 Co and 4 Si; C to 1 Si; C to 1 Co", "Co(Cp)*": "Co to 3 Co and 4 Si", "CO*": "C to 1 Co"}, "along_the_path": {"before": {"eV_against_the_top_on_the_structures_mesh": -0.52, "parting_Co1–C12_Å": 1.9, "bonded": "Co to 3 Co and 4 Si; C to 1 Si; C to 1 Co"}, "top": {"eV_against_the_top_on_the_structures_mesh": 0.0, "parting_Co1–C12_Å": 2.74, "bonded": "Co to 3 Co and 4 Si; C to 1 Co"}, "after": {"eV_against_the_top_on_the_structures_mesh": -0.65, "parting_Co1–C12_Å": 3.29, "bonded": "Co to 3 Co and 4 Si; C to 1 Co and 1 Si"}}, "at_the_top": {"bonds_to_the_slab_Å": {"Co1–Si(s)": [2.31, 2.37, 2.4, 2.41], "Co1–Co(s)": [2.6, 2.63, 2.66], "C12–Co(s)": [1.76]}, "own_bonds_Å": {"Co1–C4": 2.2, "C2–C4": 1.45, "Co1–C6": 2.04, "C4–C6": 1.43, "C6–C8": 1.44, "C2–C10": 1.39, "C8–C10": 1.43, "C12–O13": 1.17}, "bader_charge_e": -0.43, "bader_charges_e": {"Co1": 0.08, "C2": -0.03, "C4": -0.13, "C6": -0.14, "C8": -0.08, "C10": -0.06, "C12": 0.74, "O13": -1.11}, "work_function_eV": {"clean": 5.15, "with_it": 4.73}, "d_band_centre_of_the_bonded_atoms_when_clean_eV": -1.26, "largest_move_of_a_slab_atom_Å": 0.34, "wavenumbers_cm-1": "52i 38 63 77 90 137 149 156 181 181 334 365 434 448 552 584 727 779 786 803 813 838 878 970 1007 1032 1037 1099 1242 1300 1318 1373 1437 1896 3114 3119 3127 3136 3147", "structure_Å": "Co1 0.00 0.00 0.87; C2 -1.54 -1.28 2.95; H3 -2.62 -1.46 3.01; C4 -0.92 0.02 2.86; H5 -1.42 0.95 3.13; C6 0.49 -0.17 2.83; H7 1.25 0.56 3.11; C8 0.70 -1.59 2.74; H9 1.68 -2.07 2.68; C10 -0.56 -2.26 2.90; H11 -0.70 -3.33 2.89; C12 0.07 2.69 1.38; O13 0.14 2.92 2.53; Si(s) -0.01 0.19 -1.49; Co(s) -1.86 -0.97 -0.72; Co(s) 0.00 2.37 -0.35; Co(s) 1.84 -0.96 -0.70; Si(s) -1.97 1.15 0.08; Si(s) -0.04 -2.16 0.04; Si(s) 1.96 1.16 0.09"}}, "run_times": ["a search for a fragment's poses with the learned potential PET-MAD (121 atoms): 1,431 s on 16 vCPUs (AMD EPYC).", "a search for a step's saddles with the learned potential PET-MAD (121 atoms): 2,733 s on 16 vCPUs (AMD EPYC).", "rev-vdW-DF2 search for a saddle and its ends in our DFT code, with the learned potential PET-MAD choosing the steps (121 atoms): 10,386 s on 16 vCPUs (AMD EPYC).", "rev-vdW-DF2 relaxation of a slab in our DFT code (108 atoms): 32 s on 16 vCPUs (AMD EPYC).", "rev-vdW-DF2 single point on a slab in our DFT code, with a search for lower electronic states, 2 runs (108 atoms): 19 to 245 s each on 16 vCPUs (AMD EPYC).", "r²SCAN+rVV10 single point on a slab in our DFT code, with a search for lower electronic states, 2 runs (108 to 121 atoms): 115 to 262 s each on 16 vCPUs (AMD EPYC).", "optB88-vdW single point on a slab in our DFT code, with a search for lower electronic states, 2 runs (108 to 121 atoms): 45 to 87 s each on 16 vCPUs (AMD EPYC).", "RPBE single point on a slab in our DFT code, with a search for lower electronic states, 2 runs (108 to 121 atoms): 34 to 69 s each on 16 vCPUs (AMD EPYC).", "searches for saddles and their ends with a learned potential, and not DFT (121 atoms): 52 s on one shared H100.", "rev-vdW-DF2 single point on a slab in our DFT code, with a search for lower electronic states (121 atoms): 406 s on 32 vCPUs (Intel Xeon).", "rev-vdW-DF2 force constants of an adsorbate by finite differences in our DFT code, 3 runs (121 atoms): 819 to 1,216 s each on 16 vCPUs (AMD EPYC)."]}